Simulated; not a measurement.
{"formula": "SrCuSn3", "space_group": "Cmcm", "property": "plasma frequency and Fermi velocity", "method": {"name": "r²SCAN", "program": "The DFT code and BoltzTraP2 26.3.1", "known_error": "In our tests on 28 metals, its plasma frequencies missed the measured ones by 13% in the median and were mostly too high, most of all in the magnets Fe and FeSn, at 1.7 and 2.6 times the measured."}, "notes": ["BoltzTraP2 interpolated the bands from 2498 irreducible k-points. The sums over the Fermi surface are at 300 K, without spin–orbit coupling. The plasma frequency is Drude's, unscreened. All electrons are taken to have one mean free path λ, which isn't calculated. Correlations that make electrons heavier are left out.", "The remaining notes are on the crystal's structure and ground state.", "r²SCAN puts grey tin, the reference for Sn, about 0.1 eV per atom too far below white tin, the metal (against the real difference in Mehl et al., arXiv:2010.07168). So a metal's formation energy can be about 0.1 eV too high for each Sn atom, as our fit to measured intermetallics also finds, with a wide scatter. That changes its energy above the hull only where elemental Sn is a competing phase."], "structure": {"cell": {"a": 4.658, "b": 24.393, "c": 4.594}, "sites": [["Sr", "4c", 0, 0.0816, 0.25], ["Cu", "4c", 0, 0.3613, 0.25], ["Sn", "4c", 0, 0.4659, 0.25], ["Sn", "4c", 0, 0.6908, 0.25], ["Sn", "4c", 0, 0.8079, 0.25]], "relaxed_in": "r²SCAN", "starting_structure": "a calculated one from the Alexandria database"}, "values": {"plasma_frequency_eV": 4.38, "rms_fermi_velocity_1e5_m_per_s": 7.74, "resistivity_times_mean_free_path_1e-16_ohm_m2": 21.4, "lowest_plasma_frequency_eV": 2.09, "highest_plasma_frequency_eV": 5.2, "resistivity_times_mean_free_path_along_best_axis_1e-16_ohm_m2": 15.5, "resistivity_times_mean_free_path_along_worst_axis_1e-16_ohm_m2": 71.0}, "ground_state": {"method": "r²SCAN", "program": "dft", "energy_above_hull_meV_per_atom": 8, "magnetic_order": "none"}, "notes_on_the_results": {"notes": ["The plasma frequency is 5.20 eV along a, 5.11 along c and 2.09 along b, with a root mean square of 4.38. On their own k-mesh, these sums have 0.32 states per eV and atom at the Fermi level.", "The resistivity times λ is 15.5 × 10⁻¹⁶ Ω m² along c, 16.2 along a and 71.0 along b, with a harmonic mean of 21.4."]}, "run_times": {"this_property": ["r²SCAN single point with band energies, 10 runs (10 atoms, 243 k-points): from 12 s (bands at 68 k-points) to 44 s (bands at 1,249 k-points) on 16 vCPUs (AMD EPYC), summing to 4.2 min.", "BoltzTraP2, band interpolation and Boltzmann transport, 5 runs (10 atoms, 6 bands): from 5 s (68 irreducible k-points) to 39 s (2,498 irreducible k-points) on 4 vCPUs (AMD EPYC), summing to 69 s.", "Together these used 72 vCPU-minutes."]}}